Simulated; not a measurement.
{"formula": "CsRbMoS4", "space_group": "P2_1/m", "property": "electric field gradients and quadrupole couplings", "method": {"name": "r²SCAN+rVV10", "program": "dft", "known_error": "In our tests on 74 crystals, 83 quadrupole couplings of various elements lay typically 10% from the measured ones, and within 25% four times in five, though small ones can be far off."}, "notes": ["The gradients are for atoms at rest. Vzz is the tensor's principal value of largest size. A coupling is the size of eQVzz/h, for the isotope's tabulated quadrupole moment Q (Stone, IAEA, INDC(NDS)-0833, 2021). A site's number counts its element's sites in the structure's order.", "The remaining notes are on the crystal's structure and ground state.", "The gap in r²SCAN+rVV10 is typically 20 to 30% too narrow, by our tests."], "caution": "Some of these results are doubtful; see the notes after them.", "structure": {"cell": {"a": 6.658, "b": 7.036, "c": 9.823, "beta": 108.25}, "sites": [["Cs", "2e", 0.2714, 0.25, 0.3877], ["Rb", "2e", 0.6922, 0.25, 0.9885], ["Mo", "2e", 0.1141, 0.25, 0.7722], ["S", "2e", 0.1952, 0.25, 0.0081], ["S", "2e", 0.7706, 0.25, 0.6732], ["S", "4f", 0.2496, -0.0013, 0.7047]], "relaxed_in": "r²SCAN+rVV10", "starting_structure": "a calculated one from the Alexandria database"}, "values": {"sites": {"Cs": {"Vzz_1e21_V_per_m2": 2.41, "asymmetry": 0.82, "isotope": "133Cs", "quadrupole_coupling_size_MHz": 0.2, "highest_NQR_line_MHz": 0.04}, "Rb": {"Vzz_1e21_V_per_m2": 2.74, "asymmetry": 0.98, "isotope": "87Rb", "quadrupole_coupling_size_MHz": 8.83, "highest_NQR_line_MHz": 5.07}, "Mo": {"Vzz_1e21_V_per_m2": -0.98, "asymmetry": 0.41, "isotope": "95Mo", "quadrupole_coupling_size_MHz": 0.52, "highest_NQR_line_MHz": 0.151}, "S1": {"Vzz_1e21_V_per_m2": 2.28, "asymmetry": 0.36, "isotope": "33S", "quadrupole_coupling_size_MHz": 3.82, "highest_NQR_line_MHz": 1.95}, "S2": {"Vzz_1e21_V_per_m2": 1.76, "asymmetry": 0.6, "isotope": "33S", "quadrupole_coupling_size_MHz": 2.96, "highest_NQR_line_MHz": 1.56}, "S3": {"Vzz_1e21_V_per_m2": 0.75, "asymmetry": 0.55, "isotope": "33S", "quadrupole_coupling_size_MHz": 1.26, "highest_NQR_line_MHz": 0.662}}}, "ground_state": {"method": "r²SCAN+rVV10", "program": "dft", "energy_above_hull_meV_per_atom": 5, "magnetic_order": "none"}, "notes_on_the_results": {"notes": ["Where the asymmetry is near 1, Vzz's sign and axis say little."]}, "run_times": {"this_property": ["r²SCAN+rVV10 single point with electric field gradients (14 atoms, 90 k-points): 12 s on 16 vCPUs (Intel Xeon)."]}}